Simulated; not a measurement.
{"film": "amorphous In–Ga oxide (In:Ga = 1:2)", "defect": "two H in an oxygen vacancy", "method": "Plane-wave PAW DFT in VASP 6.6.1, with the potentials In_d, Ga_d_GW, Zn, O and H, at 450 eV, in a periodic amorphous cell of about 72 metal atoms, made self-consistent at the one k-point (¼, ¼, ¼). Each run begins with a rough one in PBEsol, which in a charged cell gives a BRMIX warning, as it starts from neutral atoms. Every run is a single point at a structure that r²SCAN relaxed in our DFT code, in a cell that a learned potential had quenched. A defect's structure is a minimum from a search about one site. It needn't be the lowest there, nor its charge the stable one. The cell has one defect for about 100 O, and a uniform background cancels any charge. Its O are matched to the perfect film's by the least movement, which also names any vacant site, and a distance from the defect is from the nearest of that site and its H. r²SCAN and LAK are meta-GGAs, and HSE06 is a screened hybrid. A shift is a core electron's binding energy, as XPS sees it, less its element's mean in the perfect cell. An initial-state shift has no hole, and is that of the depth of r²SCAN's 1s level, for the metals too. A shift with the hole comes from the cost in total energy of taking an electron from one atom's O 1s, In 3d, Ga 2p or Zn 2p shell and out of the cell, while the valence electrons relax, without spin, and the atoms and the other core electrons are held. That cost less the 1s level's depth is set against its mean over eight O, or two atoms of that metal, drawn at random from the perfect cell, and the difference is added to the initial-state shift. A defect's cell is aligned with the perfect one on the levels of the half of the atoms that lie furthest from the defect. The atoms described are any hydroxyl's O, the nearest metal to any H on metal and, where electrons are trapped, the nearby metal or pair of metals whose spheres gain most s electrons in r²SCAN. Beside an H, those must also match the metals that hold the electrons in our DFT code. If that leaves no O or no metal, the most changed one is added, which is that within 4 Å whose 1s level the defect moves most, up or down. In, Ga and Zn count as bonded to O within 2.65, 2.35 and 2.5 Å, and to H within 2.45, 2.2 and 2.25, and H to O within 1.3.", "film's_making": "The film is modelled by 8 cubic, periodic and stoichiometric cells of 180 atoms, with no surface and no hydrogen of their own. A learned potential cooled each from a melt, at 10 K/ps from 1,900 to 700 K, at no pressure. r²SCAN relaxed the cells to zero pressure, though a cube keeps a shear stress of about 1 GPa, and aged them: it put a vacancy (neutral, and +2) or a proton at each O, or a hydride beside each metal atom, relaxed, undid that and relaxed again, and kept any form that was over 0.04 eV lower with no O–O or metal–metal bond. A wider search can still find lower ones. A sputtered or ALD film isn't made so, and its structure may differ.", "known_errors": "An initial-state shift can have the wrong sign beside a defect: in our first 450 or so defects, r²SCAN's hole added 0.4 to 1.0 eV at a hydroxyl, and took 0.3 to 1.0 eV from a metal with trapped electrons, 0.2 ± 0.1 from a hydride's metal and 0.1 ± 0.2 from an O beside a vacancy. Beside a charged defect that was alone, with no free carriers, the shifts would be roughly 0.2 eV higher for each positive charge and lower for each negative one, which can be 100% of them, and that isn't added. The few drawn atoms leave the zero of the shifts with a hole unsure by about 0.04 eV, or 8% of a shift of 0.5 eV. In five defects' cells, a cutoff of 600 eV or four k-points moved r²SCAN's shifts by at most 0.01 eV, or 2% of their mean size. Between gases, such shifts were within about 5% of those of PySCF with all electrons, though each metal had only two or three gases. No larger cell was tried, and no second code has repeated a film.", "lab_check": "Against hydroxyls' measured O 1s shifts in eight crystalline hydroxides and oxyhydroxides, r²SCAN's were 14% (0.16 eV) off on average, mostly too small, which passes our bar of 25%. LAK's and HSE06's were 12% off. In amorphous InGaZnO₄, ZnGa₂O₄ and ZnAl₂O₄, seven separations of O 1s from a metal's line, less the same in that metal's own oxide, were 92% (0.23 eV) off in r²SCAN, which misses that bar, though the sources themselves scatter by 0.1 to 0.3 eV. The shifts of metal–metal bonds in GaSe and InSe had the right sign and were 33% too small, but are too few for a test. No shift at a vacancy or a hydride was checked.", "series": "XPS shifts: pairs of H in oxygen vacancies in amorphous In–Ga oxide (In:Ga = 1:2)", "cell": {"name": "cell 2, site 166", "atoms_with_no_defect": "In24 Ga48 O108", "side_Å": 13.1, "film's_density_g/cm³": 5.82}, "charge": "+2", "hydrogen_is": "one H on metal and a hydroxyl", "metals_about_the_vacant_site_in_the_perfect_film": "Ga4", "atoms_within_4_Å_of_the_defect_or_described_below,_by_their_numbers_in_this_cell,_xyz_in_Å": "the vacant site: 0.27 -0.15 -0.03; H 179: 0.00 0.00 0.00; H 180: -1.53 -3.18 0.94; O 123: -2.44 -3.40 1.19; Ga 51: 0.71 1.52 0.37; Ga 56: -0.99 0.35 -1.53; Ga 48: 0.24 -1.18 1.88; Ga 55: 1.25 -1.86 -1.03; O 95: -0.58 -1.48 -1.69; O 88: -1.60 -1.07 1.91; O 103: 1.32 0.33 2.05; O 140: -0.27 2.06 -1.20; Ga 27: -3.00 -4.99 0.34; Ga 47: -2.76 -2.37 2.88; O 113: 0.80 -2.48 0.69; O 74: 2.45 1.47 -0.24; O 76: 0.33 -4.54 2.49; O 82: -2.73 0.34 -0.84; O 168: -0.20 2.37 1.68; O 118: 1.76 -0.41 -2.59; O 115: -1.70 -6.19 0.77; Ga 43: -2.88 -0.07 1.00; O 107: 3.05 -1.38 -0.39; O 121: -1.53 -3.14 4.15; O 152: -0.05 -5.13 -1.24; Ga 42: 3.52 0.18 0.53; O 149: -3.10 -5.03 -1.55; O 102: -4.81 -4.40 0.60; O 142: -4.42 -1.13 1.07; Ga 64: 0.27 -3.52 4.03; Ga 24: 1.89 -4.06 1.60; Ga 40: -0.62 -6.32 2.48; O 108: -1.00 0.77 -3.39; Ga 25: -5.06 -2.59 0.10; O 155: -3.98 -3.73 3.65; O 143: 0.98 -1.92 3.43; Ga 31: 0.86 1.74 3.25; In 12: 3.08 1.22 -2.29; O 158: -4.43 -2.62 -1.62; O 147: -2.10 -6.04 3.58; Ga 70: -1.45 -5.26 -2.41; Ga 44: -0.01 6.44 -0.19", "atoms": [{"line": "O 1s of atom 123", "is": "a hydroxyl's O", "neighbours_(and_how_many_O_each_metal_has)": "Ga at 1.89 Å (4 O), Ga at 2.00 Å (5 O); H at 0.973 Å", "from_the_defect_Å": 0.97, "in_the_perfect_film": "Ga at 1.84 Å (4 O), Ga at 1.88 Å (5 O), Ga at 2.08 Å (5 O)", "moved_from_there_Å": 0.62, "initial-state_shift_in_r²SCAN_eV": 1.1, "of_which_the_change_from_the_perfect_film_eV": 1.42, "shift_with_the_hole_eV": {"r²SCAN": 1.94, "LAK": 2.08, "HSE06": 1.97}}, {"line": "Ga 2p of atom 51", "is": "the nearest metal to an H on metal", "neighbours": "O at 1.81, 1.84, 1.93 and 2.15 Å; H at 1.72 Å; nearest metal Ga at 2.80 Å", "from_the_defect_Å": 1.72, "in_the_perfect_film": "O at 1.81, 1.84, 1.88 and 1.89 Å; nearest metal Ga at 2.82 Å", "moved_from_there_Å": 0.17, "initial-state_shift_in_r²SCAN_eV": 0.12, "of_which_the_change_from_the_perfect_film_eV": 0.17, "shift_with_the_hole_eV": {"r²SCAN": 0.04, "LAK": -0.01, "HSE06": 0.04}}], "other_atoms_within_4_Å": {"columns": "the atom (and its neighbours), its distance from the defect in Å, its initial-state shift in r²SCAN, and the change in that from the perfect film, in eV", "rows": ["Ga 56 (4 O and 1 H, was 5 O) 1.85 0.50 0.44", "Ga 48 (4 O, was 5 O) 2.17 0.17 0.46", "Ga 55 (5 O, was 6 O) 2.21 0.28 0.40", "O 95 (Ga3) 2.29 0.50 0.67", "O 88 (Ga3) 2.33 0.54 0.50", "O 103 (Ga3, was InGa2) 2.38 0.25 0.21", "O 140 (Ga3) 2.40 0.22 0.14", "Ga 27 (4 O) 2.41 0.74 0.38", "Ga 47 (5 O) 2.44 0.43 0.41", "O 113 (Ga3) 2.44 -0.07 0.57", "O 74 (InGa2) 2.72 0.24 -0.15", "O 76 (Ga3) 2.78 -0.12 0.28", "O 82 (InGa2) 2.87 0.91 0.30", "O 168 (InGa2) 2.91 -0.32 -0.14", "O 118 (In2Ga2) 2.97 -0.02 0.10", "O 115 (Ga3) 3.01 -0.19 -0.02", "Ga 43 (4 O) 3.04 0.46 0.30", "O 107 (InGa2) 3.06 -0.08 0.13", "O 121 (Ga3) 3.22 0.37 0.12", "O 152 (Ga3) 3.27 -0.10 0.04", "Ga 42 (4 O) 3.31 -0.15 -0.19", "O 149 (Ga3) 3.47 0.82 0.23", "O 102 (Ga3) 3.52 0.95 0.79", "O 142 (InGa2) 3.55 0.62 0.47", "Ga 64 (4 O) 3.59 -0.14 0.29", "Ga 24 (5 O) 3.60 0.31 0.29", "Ga 40 (6 O) 3.62 -0.39 0.02", "O 108 (Ga3) 3.62 0.62 0.13", "Ga 25 (4 O, was 5 O) 3.67 0.54 0.38", "O 155 (Ga3) 3.70 0.11 0.30", "O 143 (InGa2) 3.76 0.41 0.57", "Ga 31 (5 O) 3.78 0.01 0.02", "In 12 (5 O) 3.86 -0.10 -0.06", "O 158 (InGa2) 3.91 0.27 0.34", "O 147 (Ga3) 3.93 -0.01 0.02", "Ga 70 (4 O) 3.94 -0.10 0.06", "Ga 44 (5 O) 3.96 -0.30 -0.09"]}, "initial-state_shifts_in_r²SCAN_of_the_cell's_106_O_other_than_a_hydroxyl's": {"mean_change_from_the_perfect_film_of_the_22_within_4_Å_eV": 0.25, "greatest_eV": {"here": 0.95, "at_the_same_sites_in_the_perfect_film": 0.82}, "number_over_+0.8_eV": {"here": 5, "at_the_same_sites_in_the_perfect_film": 1}}, "rough_addition_to_the_shifts_beside_the_defect_if_it_were_alone,_with_no_background_or_free_carriers,_as_a_point_charge_in_the_film's_calculated_static_permittivity_eV": 0.4, "mean_seconds_for_one_hole_on_16_vCPUs,_with_the_last_two_starting_from_r²SCAN's_orbitals": {"the start in PBEsol": 418, "r²SCAN": 678, "LAK": 898, "HSE06": 4666}, "run_times": ["r²SCAN ground state, with core levels and field gradients, in VASP, 2 runs (180 to 181 atoms): 657 to 780 s each on 16 vCPUs (AMD EPYC, Intel Xeon).", "single points with a core hole in r²SCAN, then LAK, then HSE06, in VASP, 2 runs (181 atoms): 5,484 to 7,840 s each on 16 vCPUs (AMD EPYC).", "LAK ground state, with core levels and field gradients, in VASP (181 atoms): 856 s on 16 vCPUs (Intel Xeon).", "HSE06 ground state, with core levels and field gradients, in VASP (181 atoms): 3,049 s on 16 vCPUs (Intel Xeon)."]}